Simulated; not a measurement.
{"formula": "Ag2PbRhF8", "space_group": "P2/m", "property": "magnetic ground state among collinear orders", "method": {"name": "r²SCAN", "program": "dft", "known_error": "On oxides and halides that come out as metals without a U in our tests, it told rightly whether a magnet has a net moment or is an antiferromagnet in 25 of 44, and gave moments to 32 of 38 that have no magnetic order. Its competing phases and elements may have used any of our builds. Put on one zero, their energies agreed within 0.13 meV per atom in nine of ten, but about one magnetic run in fifty ended in another state."}, "notes": ["The moments are spins alone, and a site's is that within a sphere whose radius is about 0.4 of its atom's shortest bond.", "A label such as F1 counts that element's sites, in the structure's order.", "The values with spin–orbit coupling rest on a further run, with no atom moved and the spins started along c. All the others leave it out.", "Without a U, r²SCAN can turn an insulating oxide or halide with moments into a metal.", "r²SCAN can give a metal moments that are too large, or that the real one lacks, and can choose the wrong order."], "caution": "Some of these results are doubtful; see the notes after them.", "structure": {"cell": {"a": 4.371, "b": 7.369, "c": 5.416, "beta": 97.58}, "sites": [["Ag", "2i", 0, 0.2564, 0], ["Pb", "1g", 0.5, 0, 0.5], ["Rh", "1h", 0.5, 0.5, 0.5], ["F", "2m", -0.0109, 0, 0.2451], ["F", "2n", 0.1121, 0.5, 0.2784], ["F", "4o", 0.407, 0.2998, 0.7189]], "relaxed_in": "r²SCAN", "starting_structure": "a calculated one from the Alexandria database"}, "values": {"magnetic_order": "ferromagnetic", "kind_of_order_is_decided_in_this_method": true, "net_moment_μB_per_formula_unit": 1.0, "magnetisation_T": 0.067, "site_moments_μB": {"Ag": 0.19, "Rh": 0.26, "F1": 0.05, "F2": 0.07}, "spin_polarisation_at_fermi_level_percent": -98, "whole_band_gap_of_the_insulating_spin_eV": 2.05, "with_spin_orbit": {"sizes_of_spin_moments_μB": {"Ag": 0.19, "Rh": 0.25}, "net_spin_moment_μB_per_formula_unit": 0.96}, "without_it_on_the_same_k_points": {"sizes_of_spin_moments_μB": {"Ag": 0.19, "Rh": 0.26}, "net_spin_moment_μB_per_formula_unit": 1.0}, "list_of_orders": [{"order": "parallel spins", "energy_meV_per_magnetic_atom": 0}, {"order": "spins opposed in none of the Ag–Ag pairs at 3.59 Å, none of the Ag–Rh pairs at 3.71 Å, all of the Ag–Ag pairs at 3.78 Å, none of the Ag–Rh pairs at 4.11 Å and none of the Ag–Ag pairs at 4.37 Å (0.1 μB on Ag)", "energy_meV_per_magnetic_atom": 5.4}, {"order": "spins opposed in none of the Ag–Ag pairs at 3.59 Å, none of the Ag–Rh pairs at 3.71 Å, none of the Ag–Ag pairs at 3.78 Å, all of the Ag–Rh pairs at 4.11 Å and all of the Ag–Ag pairs at 4.37 Å", "energy_meV_per_magnetic_atom": 5.5}, {"order": "spins opposed in all of the Ag–Ag pairs at 3.59 Å, half of the Ag–Rh pairs at 3.71 Å, none of the Ag–Ag pairs at 3.78 Å, half of the Ag–Rh pairs at 4.11 Å and none of the Ag–Ag pairs at 4.37 Å (0.2 μB on Rh)", "energy_meV_per_magnetic_atom": 6.9}]}, "ground_state": {"method": "r²SCAN", "program": "dft", "energy_above_hull_meV_per_atom": 34}, "notes_on_the_results": {"notes": ["By their coarse meshes of k-points, the list's energies can be several meV off.", "The polarisation is averaged over about 0.1 eV, and is negative since it favours the minority spin.", "This is the lowest state found from 18 collinear starts. The list's distances and energies, per Ag or Rh atom, are from rougher runs with fewer k-points, on the structure relaxed from parallel spins. With the two compared states relaxed and with the full k-points, the best other state lies 5.0 meV per Ag or Rh atom higher. The list leaves out further states, from +6.1 up.", "The ground state's Fermi level lies about 0.3 eV below a gap of about 1.6 eV, with 1 hole between them for every 12 atoms. It is a half-metal, with its gap in the majority spin."]}}